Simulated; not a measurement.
{"formula": "SrIr3Cu2", "space_group": "P6/mmm", "property": "optical response and colour of a metal", "method": {"name": "r²SCAN", "program": "dft", "known_error": "In our tests on 21 metals, its reflectance near 633 nm missed the measured one by 4 percentage points in the median, but by 19 to 28 in copper, TiN and AuAl₂, and in an earlier test by 38 in VN."}, "notes": ["The spectrum is that of independent particles, without local fields or spin–orbit coupling. The free electrons' damping isn't calculated, but taken as 0.1 eV. The transitions between bands are smeared by 0.1 eV, and their lifetimes, which would smooth peaks and dips, are left out.", "A reflectance is a flat surface's at normal incidence, and the colour is that of its mirror reflection in daylight. They and ε are means over polarisations. The film is free-standing and has that mean ε, and the sunlight is AM1.5G. The sphere is far smaller than the wavelength, and a value for a range is a mean over photon energy.", "r²SCAN puts the filled d bands of Cu too high, so any transitions from them begin too low, in a true metal by some tenths of an eV. These are the figures of the magnetic order that is given, and can change much with that order. The plasma energy and colour can be far off if the moments are false.", "The lowest plasmon is taken as the first energy at which ε₁ rises through zero with an ε₂ under 2, or under 5 if that zero is sharp. The strongest peak of energy loss can lie far higher. Over 8 eV ε₁ often grazes zero, so the plasmon can be many eV wide, and another zero could have counted. Its energy hasn't been tested against measurement.", "The remaining notes are on the crystal's structure and ground state.", "The magnetic orders were compared without spin–orbit coupling, which is strong on Ir, and can change which is lowest."], "caution": "The crystal's structure or ground state is in some doubt; see the notes after the results.", "structure": {"cell": {"a": 5.305, "c": 4.124}, "sites": [["Sr", "1a", 0, 0, 0], ["Ir", "3g", 0.5, 0, 0.5], ["Cu", "2c", "1/3", "2/3", 0]], "relaxed_in": "r²SCAN", "starting_structure": "a calculated one from the Alexandria database"}, "values": {"unscreened_plasma_energy_of_free_electrons_eV": 3.39, "least_unscreened_plasma_energy_over_polarisations_eV": 2.17, "polarisation_of_plasmon_and_onset": "across c", "lowest_plasmon_eV": 13.55, "interband_onset_eV": null, "reflectance_percent": {"450 nm": 63, "550 nm": 64, "633 nm": 67, "650 nm": 68}, "permittivity_at_633_nm": {"ε1": -8.6, "ε2": 24}, "interband_ε2": {"0.5 eV": 80, "0.75 eV": 67, "1 eV": 44, "1.25 eV": 56, "1.5 eV": 44, "2 eV": 24, "3 eV": 13, "5 eV": 5.5}, "plasmonic_quality_−ε1/ε2_at_633_nm": 0.36, "colour_CIELAB": {"L*": 84, "a*": 0, "b*": 1, "C*": 1}, "sunlight_absorbed_by_an_opaque_piece_percent": 33, "daylight_through_a_10_nm_film_percent": 18, "width_of_hyperbolic_range_eV": 0.0, "absorption_of_a_small_sphere_in_water_um2_per_um3": {"400 to 700 nm": 14, "700 to 1350 nm": 2.9}, "mean_interband_ε2_from_800_to_2500_nm": 55}, "ground_state": {"method": "r²SCAN", "program": "dft", "energy_above_hull_meV_per_atom": 64, "magnetic_order": "antiferromagnetic"}, "notes_on_the_results": {"notes": ["The free electrons' plasma energy is 3.39 eV (3.9 across c and 2.2 along c). The plasmon is given for light polarised across c, where the crystal conducts best. That polarisation's ε₁ first rises through zero at 0.92 eV, but with an ε₂ of 53 that is too damped to count as a plasmon. The lowest zero that is sharp, or has little loss, is the plasmon at 13.55 eV.", "For light polarised across c, the ε₂ of the transitions between bands is already over 1 at 0.3 eV, the lowest energy that is looked at, so no onset is given. A clear window, in which it stays under 1 just above the plasmon, is looked for only where the plasmon lies under 5 eV.", "At 633 nm, by axis, ε is −14 + 18i across c and 1.9 + 36i along c. Depending on the polarisation, it reflects 70% across c and 62% along c, a contrast of 8 points.", "The absorption of a small sphere of it in water has no strong, clear peak between 0.5 and 5 eV, but rises to 84 μm² per μm³ by 5 eV. The sphere's plasmon needs ε₁ near −3.5 and a small ε₂.", "From 1.21 eV to 2.12 eV, ε₁ is negative for one polarisation and positive for another, and that is the widest of several such stretches. But to count as hyperbolic it has to be larger in size than ε₂ in both, and no such range is 0.05 eV wide. Within that stretch it comes nearest at 1.40 eV, where ε is −22 + 57i across c and 15 + 38i along c.", "The remaining notes are on the crystal's structure and ground state.", "DFT often gives a metal weak moments that the real one lacks, so this one's may not be real.", "Spin–orbit coupling takes the ground state's largest spin moment from 0.47 to 0.28 μB."]}, "run_times": {"this_property": ["r²SCAN single point with independent-particle optics (12 atoms, 600 k-points, 201 bands, k·p interpolation between the k-points, spin-polarised): 2.3 min on 16 vCPUs (AMD EPYC)."]}}